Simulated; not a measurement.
{"material": "amorphous Si₆₇Al₃₃ oxynitride with 38% N", "nominal_atomic_percent": {"Al": 12.98, "N": 23.05, "O": 37.61, "Si": 26.36}, "how_its_cells_were_made": "The learned potential PET-MAD-S 1.6 cooled 6 melts of about 100 atoms (starting temperature 3600 to 4400 K) at 80 to 96 K/ps, with its pressure corrected to DFT's, to 45% of their starting temperature, and then to 300 K in a few ps. VASP, in r²SCAN+rVV10 without spin, then relaxed each glass's atoms and volume at 0 K. Springs kept the hot anions from pairing. So fast a quench leaves more disorder than a real glass has, and the composition may really crystallise or unmix.", "cell": "Number 1 of 6. One cell's values scatter about the glass's.", "atoms_in_the_cell": {"Al": 13, "N": 23, "O": 37, "Si": 26}, "structure": {"method": "A learned potential's quench, last relaxed in r²SCAN+rVV10 by our DFT code.", "cubic_cell_side_angstrom": 10.643, "positions_angstrom": {"Al": [[6.25, 7.63, 7.1], [4.42, 3.83, 7.52], [0.98, 10.03, 2.58], [3.59, 4.25, 4.92], [7.37, 5.96, 5.16], [9.74, 8.76, 4.65], [3.55, 3.83, 0.14], [1.96, 1.28, 7.87], [5.89, 9.81, 2.83], [7.21, 10.29, 5.63], [4.82, 8.38, 5.15], [3.48, 9.14, 8.02], [10.41, 2.74, 6.59]], "N": [[1.98, 8.64, 6.89], [3.19, 4.85, 6.61], [10.29, 3.62, 10.09], [9.85, 9.95, 1.93], [6.14, 6.83, 0.63], [3.75, 8.26, 9.83], [7.33, 8.76, 2.24], [8.85, 7.98, 10.59], [3.77, 5.55, 9.99], [7.66, 6.27, 7.01], [9.11, 7.04, 5.22], [2.25, 9.44, 1.38], [0.07, 4.61, 6.3], [3.47, 3.0, 1.78], [3.24, 8.08, 4.36], [7.27, 1.48, 5.26], [4.73, 0.44, 2.31], [9.4, 4.93, 1.25], [6.15, 7.02, 8.87], [1.94, 0.94, 2.6], [7.99, 5.45, 9.63], [3.54, 0.36, 8.06], [1.18, 7.25, 10.31]], "O": [[7.46, 6.11, 3.0], [9.8, 1.19, 0.1], [10.01, 1.98, 5.09], [0.78, 9.12, 4.22], [4.79, 8.61, 6.93], [5.88, 1.1, 9.43], [1.77, 4.67, 0.41], [0.79, 0.38, 6.95], [7.49, 0.6, 0.86], [5.95, 7.04, 5.36], [0.18, 9.36, 8.96], [4.94, 3.15, 5.85], [7.56, 8.87, 6.81], [9.65, 7.41, 2.49], [5.14, 7.77, 2.91], [7.22, 4.24, 5.03], [2.42, 3.16, 4.26], [1.1, 6.71, 5.04], [8.82, 1.61, 2.79], [3.91, 2.87, 9.14], [9.93, 5.12, 3.77], [1.39, 5.25, 8.52], [3.0, 6.98, 1.66], [9.74, 7.18, 8.25], [0.71, 3.26, 2.2], [1.53, 2.84, 7.14], [1.28, 1.57, 9.43], [7.79, 2.92, 10.2], [9.64, 2.12, 8.05], [8.72, 10.22, 4.6], [6.0, 4.28, 8.05], [5.68, 2.79, 3.48], [3.54, 0.8, 0.07], [9.99, 8.9, 6.48], [3.94, 5.49, 3.7], [5.76, 2.65, 0.9], [5.89, 9.7, 4.62]], "Si": [[10.4, 2.04, 9.48], [2.11, 2.6, 2.79], [4.81, 6.92, 10.03], [2.04, 5.81, 9.85], [2.54, 8.11, 0.46], [8.87, 7.58, 6.9], [8.77, 1.3, 4.4], [4.9, 2.18, 2.21], [9.05, 0.73, 1.42], [0.29, 4.1, 0.93], [6.98, 5.47, 8.29], [8.75, 4.21, 10.43], [3.64, 6.96, 3.14], [7.46, 6.98, 10.17], [6.76, 1.78, 10.62], [3.14, 0.25, 1.55], [0.6, 9.51, 7.37], [4.24, 1.19, 9.32], [6.33, 2.89, 4.98], [6.52, 7.27, 2.2], [8.91, 8.61, 1.59], [1.61, 4.52, 7.08], [1.84, 8.15, 5.25], [10.41, 5.8, 5.17], [10.36, 7.91, 9.58], [9.11, 5.85, 2.61]]}}, "density": {"method": "The volume that VASP's r²SCAN+rVV10 gave after the learned potential's quench.", "known_error": "It was 4% from the measured density (root mean square) in 45 oxide glasses and dense films.", "g_per_cm3": 2.75}, "thermal_conductivity": {"method": "Calculated by the harmonic theory of Allen and Feldman, in r²SCAN+rVV10 without spin, by our plane-wave PAW DFT code. That relaxed the cell's atoms again at its volume, to 0.003 eV/Å, and found its force constants by perturbation theory, at 500 eV and Γ. They were interpolated to 4×4×4 wavevectors, with the long-ranged forces of the Born charges. A mode's diffusivity sums its couplings to the others by the heat flux, and we gave that sum's delta function a Gaussian's standard deviation of 1.6 meV, which is four spacings of the lower half of the modes. The modes have Bose–Einstein statistics, and the structure is frozen at every temperature. Anharmonicity, the long free paths of sound waves, any electrons' heat and a film's interfaces are left out.", "known_error": "It usually reads low, and it failed its check on films. For about 55 bulk oxide glasses at room temperature, it gave a median 0.8 of the measured value, and 0.65 to 1.1 for eight in ten. About a quarter of those were measured as diffusivities, which we multiplied by our own heat capacities. For 19 oxide and nitride films the median was 0.8 too, but that range was 0.5 to 1.6, and it predicted the changes between one laboratory's films no better than assuming none. In–Zn and In–Ga–Zn oxides read 0.45 to 0.75, and no oxide of Hf or Zr could be checked. Other temperatures are nearly unchecked, and the cold values can be much lower still, as Si₃N₄'s was at 100 K.", "at_300_k_w_per_m_k": 1.15, "along_x_y_and_z_at_300_k_w_per_m_k": [1.24, 1.05, 1.17], "by_temperature_w_per_m_k": {"100 K": 0.47, "150 K": 0.719, "200 K": 0.907, "250 K": 1.05, "300 K": 1.15, "400 K": 1.3, "500 K": 1.38, "600 K": 1.44}}, "dielectric_response": {"method": "Perturbation theory in r²SCAN+rVV10 by our DFT code, on a shifted 2×2×2 mesh, with the ions' part from the harmonic modes at Γ. One soft mode can dominate that part in a cell.", "known_error": "These weren't themselves checked against measurements. In 356 oxide cells both constants were a median 2% above those of a method in VASP, whose static constant erred by about 25% against measured oxides. That one was 1.6 to 1.8 times too high for five of nine films with much La or Zr, and only 0.4 to 0.6 of the four highest measured constants, those of Nb₂O₅, SrTa₂O₆, LaLuO₃ and a bismuth borate.", "electronic_dielectric_constant": 3.0, "static_dielectric_constant": 6.78, "mean_born_charges_e": {"Al": 2.77, "N": -2.16, "O": -1.86, "Si": 3.17}}, "run_times": ["r²SCAN+rVV10 relaxation, perturbation theory with a field and Allen–Feldman sums in our DFT code (99 atoms): 394 s on 16 vCPUs (AMD EPYC)."]}